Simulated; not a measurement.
{"formula": "CaHf2TeO8", "space_group": "Cmmm", "property": "band gap", "method": {"name": "HSE06, without phonons or spin–orbit coupling, but for the values that name the coupling", "program": "dft"}, "notes": ["The change that spin–orbit coupling makes to the gap is from HSE06 made self-consistent with it.", "Coordinates of k are in the reciprocal axes of the conventional cell."], "values": {"band_gap_eV": 4.07, "gap_type": "indirect", "valence_top_at": "Γ", "conduction_bottom_at": "zone-boundary point k = (0, 1, 0)", "least_direct_gap_eV": 4.4, "least_direct_gap_at": "Γ", "band_gap_with_spin_orbit_eV": 4.07, "least_direct_gap_with_spin_orbit_eV": 4.41}, "structure": {"cell": {"a": 6.727, "b": 6.869, "c": 6.562}, "sites": [["Ca", "2a", 0, 0, 0], ["Hf", "4l", 0, 0.5, 0.2445], ["Te", "2d", 0, 0, 0.5], ["O", "4i", 0, 0.3207, 0], ["O", "4j", 0, 0.2867, 0.5], ["O", "8o", 0.196, 0, 0.289]], "relaxed_in": "r²SCAN", "starting_structure": "a calculated one from the Alexandria database"}, "ground_state": {"method": "r²SCAN", "program": "dft", "energy_above_hull_meV_per_atom": 59, "band_gap_eV": 2.95, "band_gap_with_spin_orbit_eV": 2.96, "magnetic_order": "none"}, "notes_on_the_results": {"on_the_method": {"known_error": "In our tests on crystals other than halides to which it gave 4 to 6 eV, HSE06 missed 14 measured band gaps by 0.4 eV on average, nearly always too narrow, and 28 edges of absorption by as much, either way."}}, "run_times": {"this_property": ["HSE06 single point with band energies (12 atoms, 64 k-points, bands at 1 k-point): 17 s on 16 vCPUs (AMD EPYC).", "HSE06 single point (12 atoms, 32 k-points): 12 s on 16 vCPUs (AMD EPYC).", "HSE06+SOC single point (12 atoms, 32 k-points): 55 s on 16 vCPUs (AMD EPYC).", "Together these used 22 vCPU-minutes."]}}